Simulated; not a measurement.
{"formula": "MgAl2O4", "space_group": "Cmcm", "property": "point defect", "of": {"defect": "Li on Mg's site"}, "method": {"name": "HSE06 supercell at one k-point, with the atoms held where r²SCAN left them after a search in PBEsol, and corrected for its size", "program": "VASP 6.6.1, with our DFT code for the band gap and the permittivities, and pydefect 0.10.1 for the correction", "known_error": "Only two deep acceptors' levels were checked, which were 0.06 and 0.13 eV deeper than measured; it binds localised holes less deeply than our study in r²SCAN, by up to 2 eV in the widest gaps."}, "notes": ["Charges from +1 to −1 were calculated, in a supercell of 112 atoms whose images lie 10.7 Å apart. There, at one mean-value k-point, away from Γ, VASP relaxed seven defect structures with PBEsol, and then, with r²SCAN, the best at each charge that the defect held. A relaxation stops, often at its first step in the second functional, once it is predicted to gain under 4 meV more in the first or 8 meV in the second, and that gain is counted. One that runs out of steps may have up to 50 meV left. The size correction (after Kumagai and Oba) uses a static permittivity of 11.5 to 18.4 by axis.", "Only the nearest neighbours are listed, so longer bonds may be left out.", "The remaining notes are on the crystal's structure and ground state.", "The gap in r²SCAN is typically 20 to 30% too narrow, by our tests."], "caution": "Some of these results are doubtful; see the notes after them.", "structure": {"cell": {"a": 2.775, "b": 9.17, "c": 9.372}, "sites": [["Mg", "4c", 0, 0.1113, 0.25], ["Al", "8f", 0, 0.3656, 0.0731], ["O", "4a", 0, 0, 0], ["O", "4c", 0, 0.4518, 0.25], ["O", "8f", 0, 0.2699, 0.6101]], "relaxed_in": "r²SCAN", "starting_structure": "a calculated one from the Open Quantum Materials Database"}, "values": {"host_band_gap_eV": 7.12, "stable_charges": [0, -1], "further_charges_may_be_stable": true, "transition_levels": [{"charges": "0/-1", "above_valence_band_eV": 0.71, "below_conduction_band_eV": 6.41}]}, "ground_state": {"method": "r²SCAN", "program": "our DFT code", "energy_above_hull_meV_per_atom": 97, "magnetic_order": "none"}, "notes_on_the_results": {"notes": ["VASP then ran HSE06 on two of the defect's structures and on the perfect cell, with the atoms held. Those are the states that were stable in r²SCAN or might become so, and the hybrid hasn't tested any other charge. The valence-band top is the perfect cell's highest level, moved by r²SCAN's step from its k-point to the true top, and the gap of 7.1 eV is HSE06's by our DFT code.", "As the Fermi level rises through the gap, the defect's charge goes from 0 to −1. (0/−1) lies 0.71 eV above the valence-band top and 6.41 eV below the conduction-band bottom. No positive state was found to be stable in the gap (but no starting structure put a second hole into the first one's distortion).", "Counting from the valence-band top, the study from r²SCAN's energies, in the same gap, has (0/−1) at 1.62 eV. That study's energy at a charge of 0 isn't plain r²SCAN's, whose self-interaction tends to spread a carrier. The trapped hole's energy is taken from its orbital, as calculated in the same structure without that carrier.", "At a charge of −1, it has 6 O at 1.95 to 2.30 Å, where Mg had 6 O at 2.02 to 2.20 Å. At a charge of 0, with one unpaired electron and 70% of the atoms' spin on one O, it has 6 O at 1.99 to 2.24 Å, where Mg had 6 O at 2.02 to 2.20 Å.", "With self-interaction taken out, the study in r²SCAN traps a hole 1.62 eV from the valence-band top, at a charge of 0. Methods can differ by half an eV or more on such a carrier, even on one structure.", "HSE06 often makes so wide a gap too narrow, by a few tenths of an eV or, in the widest, by over 2 eV, so levels may lie further from one edge or both than is given, and one just inside the true gap may be missed.", "The remaining notes are on the crystal's structure and ground state.", "The crystal lies 97 meV per atom above another structure of this formula, a measured one (COD 9005807) in space group Fd-3m."]}, "run_times": {"this_property": ["Our DFT code, r²SCAN single point (14 atoms, 80 k-points): 6 s on 4 vCPUs (AMD EPYC).", "Our DFT code, HSE06 single point with band energies (14 atoms, 40 k-points, bands at 3 k-points): 22 s on 16 vCPUs (AMD EPYC).", "Our DFT code, r²SCAN single point with band energies (14 atoms, 225 k-points, bands at 4 k-points): 14 s on 4 vCPUs (Intel Xeon).", "Our DFT code, r²SCAN DFPT Γ-point phonons, permittivity and Born charges with their ground state (14 atoms, 80 k-points, further k-points of its own for the field's response): 14 s on 16 vCPUs (AMD EPYC).", "pydefect, finite-size charge corrections, 16 runs: 2 to 3 s each on 4 vCPUs, summing to 34 s.", "Its runs, timed or not, include those on the perfect crystal, and the semilocal search for the defect's structures."]}}